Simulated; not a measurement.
{"formula": "ScHf2Al3", "space_group": "Imma", "property": "orbital make-up of the electronic states", "method": {"name": "r²SCAN, with Löwdin's projections of the states", "program": "our DFT code", "known_error": "In our tests on 61 crystals, our DFT code and VASP agreed within 0.05 eV on a centre and 1 point on a share nine times in ten, but another choice of orbitals often changes a share by 10 to 60% of itself, and typically moves a centre by 0.1 eV, or by 0.3 for an early metal's d and 0.7 for a metal's p."}, "notes": ["Our DFT code projects the states on free atoms' orbitals, made orthogonal by Löwdin's method, and our own script averages over energy, so counts and shares are approximate.", "A shell's centre is the mean energy of the middle 80% of its filled states, over all its element's atoms, and its marks are the means around their 10% and 90% points. Its count includes its share of the bonds, so a formally empty shell has one too.", "Energies are from the Fermi level, and states are counted down to −17 eV. A shell may have gaps between its marks, so its centre is a mean and needn't be a level. Weight in a distant band can pull a mark far out, and the centre too.", "Densities of states are of both spins, and are converged to about 5%, except beside narrow peaks and in dips. Those at the Fermi level are averaged over about 0.1 eV, so beside a steep edge they take in its tail.", "The rest of the states lies in shells that aren't named, such as most elements' outer s, or in no orbital, as between the atoms. Most metals' empty p shells aren't projected on, so their neighbours' counts and shares take in part of that weight.", "The d shell of Sc is wide enough to take in part of the neighbours' states, so its weight in the filled states and at the Fermi level can be too high.", "These states are calculated without spin–orbit coupling, which would split Hf 5d."], "caution": "The crystal's structure or ground state is in some doubt; see the notes after the results.", "values": {"filled_shells": {"Sc 3d": {"electrons_per_atom": 1.9, "centre_eV": -1.66, "lower_mark_eV": -4.5, "upper_mark_eV": -0.2}, "Hf 5d": {"electrons_per_atom": 3.2, "centre_eV": -1.97, "lower_mark_eV": -5.0, "upper_mark_eV": -0.3}, "Al 3p": {"electrons_per_atom": 2.3, "centre_eV": -2.86, "lower_mark_eV": -6.3, "upper_mark_eV": -0.8}}, "states_at_the_fermi_level_per_eV_per_atom": 0.69, "mean_states_per_eV_per_atom_in_ranges_from_the_fermi_level": {"−1.5 to 0 eV": 0.61, "−0.3 to 0 eV": 0.7, "0 to 0.3 eV": 0.67, "0 to 1.5 eV": 0.57}, "shares_at_the_fermi_level_percent": {"Hf 5d": 48, "Sc 3d": 26, "Al 3p": 18, "the rest": 8}, "states_at_the_fermi_level_per_eV_per_atom_of_its_element": {"Sc 3d": 1.08, "Hf 5d": 0.99, "Al 3p": 0.24}}, "structure": {"cell": {"a": 4.253, "b": 8.323, "c": 12.745}, "sites": [["Sc", "4e", 0, 0.25, 0.1672], ["Hf", "4e", 0, 0.25, 0.5006], ["Hf", "4e", 0, 0.25, 0.8329], ["Al", "4a", 0, 0, 0], ["Al", "8h", 0, 0.003, 0.6649]], "relaxed_in": "r²SCAN", "starting_structure": "a calculated one from the Alexandria database"}, "ground_state": {"method": "r²SCAN", "program": "our DFT code", "energy_above_hull_meV_per_atom": 71, "magnetic_order": "ferromagnetic"}, "notes_on_the_results": {"notes": ["Within 1.5 eV of the Fermi level the density of states, per eV and atom and averaged over about 0.1 eV, is highest (0.71) at −0.15 eV. Within 1.5 eV of the Fermi level it is lowest (0.47) at +1.10 eV.", "The remaining notes are on the crystal's structure and ground state.", "DFT often gives a metal weak moments that the real one lacks, so this one's may not be real."]}, "run_times": {"this_property": ["Our DFT code, r²SCAN single point with density of states, 2 runs (12 atoms, 17×17×17 k-mesh for the density of states, spin-polarised): 3.3 min (9×9×9 k-mesh) and 4.8 min (14×14×14 k-mesh) on 16 vCPUs (AMD EPYC)."]}}